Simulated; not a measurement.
{"formula": "Sr6SnO8", "space_group": "Fm-3m", "property": "quasiparticle band gap", "method": {"name": "G₀W₀ from r²SCAN, without phonons or spin–orbit coupling, but for the values that name the coupling", "program": "dft", "known_error": "In our tests on 25 oxides such as SnO₂, CaO and LaAlO₃, G₀W₀ from r²SCAN missed 12 measured band gaps by 0.4 eV on average, either way, and lay 0.3 above 13 edges of absorption."}, "notes": ["For the gap with spin–orbit coupling, each band edge is moved as the coupling moves it in r²SCAN.", "Excitons absorb light below this gap: by some tens of meV in a covalent semiconductor, by up to several tenths of an eV in an oxide, and by 1 to 4 eV where molecular ions or separate groups, such as NO₂⁻ or VO₄³⁻, hold them.", "The DFT code gives the quasiparticle levels, and our own scripts extrapolate them in plane waves and k-points and interpolate them onto a denser mesh of k-points."], "structure": {"cell": {"a": 10.135}, "sites": [["Sr", "24d", 0, 0.25, 0.25], ["Sn", "4a", 0, 0, 0], ["O", "8c", 0.25, 0.25, 0.25], ["O", "24e", 0.2105, 0, 0]], "relaxed_in": "r²SCAN", "starting_structure": "a calculated one, made by putting other elements into a structure from the Materials Project or the Crystallography Open Database and relaxing it with the learned potential PET-OMat"}, "values": {"band_gap_eV": 4.62, "gap_type": "indirect, but nearly direct", "valence_top_at": "X", "conduction_bottom_at": "Γ", "least_direct_gap_eV": 4.68, "least_direct_gap_at": "Γ", "numerical_error_eV": 0.1, "quasiparticle_weight_at_valence_top": 0.76, "quasiparticle_weight_at_conduction_bottom": 0.85, "gap_between_the_same_states_in_r²SCAN_eV": 2.91, "gap_between_the_same_states_with_bare_exchange_eV": 11.7, "band_gap_with_spin_orbit_eV": 4.61, "least_direct_gap_with_spin_orbit_eV": 4.66}, "ground_state": {"method": "r²SCAN", "program": "dft", "energy_above_hull_meV_per_atom": 31, "band_gap_eV": 2.91, "band_gap_with_spin_orbit_eV": 2.9, "magnetic_order": "none"}, "notes_on_the_results": {"notes": ["On 16 k-points, with the screening and the empty bands cut off at 100 eV, G₀W₀'s gap is an unconverged 3.98 eV. Extrapolating the mesh, from 8 and 16 points, changes that by +0.01 eV. Extrapolating the basis, by runs with harder PAW files and cutoffs of up to 260 eV on a coarser mesh, and by a remainder that is fitted to higher cutoffs in small cells, changes it by +0.62 eV. The numerical error is about ±0.10 eV, mostly from the basis.", "Spin–orbit coupling changes r²SCAN's gap by under 0.02 eV."]}, "run_times": {"this_property": ["G₀W₀@r²SCAN quasiparticle energies with their ground state, 5 runs (15 atoms): from 16 s (4 k-points, 652 bands, 100 eV screening cutoff) to 41 s (4 k-points, 1,318 bands, 165 eV screening cutoff) on 4 vCPUs, summing to 2.1 min.", "G₀W₀@r²SCAN quasiparticle energies with their ground state (15 atoms, 4 k-points, 2,543 bands, 260 eV screening cutoff): 41 s on 16 vCPUs (AMD EPYC).", "r²SCAN single point with band energies (15 atoms, 4×4×4 k-mesh, bands at 1 k-point): 8 s on 4 vCPUs (AMD EPYC).", "r²SCAN+SOC single point with band energies (15 atoms, 4×4×4 k-mesh, with a search for the band edges over many further k-points): 13 s on 16 vCPUs (AMD EPYC).", "Together these used 23 vCPU-minutes."]}}